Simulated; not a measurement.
{"formula": "BaIn2Sn9", "space_group": "R-3m", "property": "optical response and colour of a metal", "method": {"name": "r²SCAN", "program": "dft", "known_error": "In our tests on 21 metals, its reflectance near 633 nm missed the measured one by 4 percentage points in the median, but by 19 to 28 in copper, TiN and AuAl₂, and in an earlier test by 38 in VN."}, "notes": ["The spectrum is that of independent particles, without local fields or spin–orbit coupling. The free electrons' damping isn't calculated, but taken as 0.1 eV. The transitions between bands are smeared by 0.1 eV, and their lifetimes, which would smooth peaks and dips, are left out.", "A reflectance is a flat surface's at normal incidence, and the colour is that of its mirror reflection in daylight. They and ε are means over polarisations. The film is free-standing and has that mean ε, and the sunlight is AM1.5G. The sphere is far smaller than the wavelength, and a value for a range is a mean over photon energy. The dip is the lowest clear local minimum from 390 to 750 nm, and its place is only rough.", "The lowest plasmon is taken as the first energy at which ε₁ rises through zero with an ε₂ under 2, or under 5 if that zero is sharp. The strongest peak of energy loss can lie far higher. Over 8 eV ε₁ often grazes zero, so the plasmon can be many eV wide, and another zero could have counted. Its energy hasn't been tested against measurement.", "The remaining notes are on the crystal's structure and ground state.", "r²SCAN puts grey tin, the reference for Sn, about 0.1 eV per atom too far below white tin, the metal (against the real difference in Mehl et al., arXiv:2010.07168). So a metal's formation energy can be about 0.1 eV too high for each Sn atom, as our fit to measured intermetallics also finds, with a wide scatter. That changes its energy above the hull only where elemental Sn is a competing phase."], "values": {"unscreened_plasma_energy_of_free_electrons_eV": 4.61, "least_unscreened_plasma_energy_over_polarisations_eV": 4.42, "polarisation_of_plasmon_and_onset": "along c", "lowest_plasmon_eV": 11.81, "interband_onset_eV": null, "reflectance_percent": {"450 nm": 76, "550 nm": 71, "633 nm": 73, "650 nm": 73}, "permittivity_at_633_nm": {"ε1": -18, "ε2": 26}, "dip_in_reflectance": {"wavelength_nm": 560, "reflectance_percent": 71}, "interband_ε2": {"0.5 eV": 139, "0.75 eV": 92, "1 eV": 71, "1.25 eV": 51, "1.5 eV": 38, "2 eV": 25, "3 eV": 13, "5 eV": 2.6}, "plasmonic_quality_−ε1/ε2_at_633_nm": 0.7, "colour_CIELAB": {"L*": 88, "a*": 1, "b*": -3, "C*": 3}, "sunlight_absorbed_by_an_opaque_piece_percent": 24, "daylight_through_a_10_nm_film_percent": 14, "width_of_hyperbolic_range_eV": 0.0, "absorption_of_a_small_sphere_in_water_um2_per_um3": {"400 to 700 nm": 8.5, "700 to 1350 nm": 2.5}, "mean_interband_ε2_from_800_to_2500_nm": 73}, "structure": {"cell": {"a": 6.641, "c": 28.896}, "sites": [["Ba", "3a", 0, 0, 0], ["In", "6c", 0, 0, 0.1412], ["Sn", "3b", 0, 0, 0.5], ["Sn", "6c", 0, 0, 0.344], ["Sn", "18h", 0.1533, 0.8467, 0.2455]], "relaxed_in": "r²SCAN", "starting_structure": "a calculated one from the Alexandria database"}, "ground_state": {"method": "r²SCAN", "program": "dft", "energy_above_hull_meV_per_atom": 215, "magnetic_order": "none"}, "notes_on_the_results": {"notes": ["The free electrons' plasma energy is 4.61 eV (4.4 across c and 5.0 along c). The plasmon is given for light polarised along c, where the crystal conducts best. With the transitions between bands, the lowest plasmon lies at 11.81 eV, where that polarisation's ε₁ rises through zero and ε₂, with the free electrons' part, is 0.18.", "For light polarised along c, the ε₂ of the transitions between bands is already over 1 at 0.3 eV, the lowest energy that is looked at, so no onset is given. A clear window, in which it stays under 1 just above the plasmon, is looked for only where the plasmon lies under 5 eV.", "At 633 nm, by axis, ε is −13 + 27i across c and −28 + 23i along c. Depending on the polarisation, it reflects 69% across c and 80% along c, a contrast of 12 points by the unrounded values.", "The absorption of a small sphere of it in water has no strong, clear peak between 0.5 and 5 eV, but rises to 102 μm² per μm³ by 5 eV. The sphere's plasmon needs ε₁ near −3.5 and a small ε₂."]}, "run_times": {"this_property": ["r²SCAN single point with independent-particle optics (12 atoms, 196 k-points, 187 bands, k·p interpolation between the k-points): 3.6 min on 4 vCPUs (Intel Xeon)."]}}